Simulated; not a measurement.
{"formula": "KCu2H3S2O10", "space_group": "C2/m", "property": "band gap", "method": {"name": "HSE06, without phonons or spin–orbit coupling", "program": "dft", "known_error": "In our tests on nine magnetic oxides of copper, HSE06's gap was always wider than the measured one, by 1.4 eV on average."}, "notes": ["HSE06's band edges were sought on its k-mesh, at points where the ground state's bands lie at or near their edges, and where its own levels pointed to a narrower gap. So a place that symmetry doesn't fix is usually taken from those bands, and is only rough.", "Excitations within a partly filled d shell can absorb light far below this gap.", "Coordinates of k are in the reciprocal axes of the conventional cell.", "The remaining notes are on the crystal's structure and ground state.", "r²SCAN can choose the wrong magnetic order, or give one to a crystal that really has none."], "caution": "The crystal's structure or ground state is in some doubt; see the notes after the results.", "structure": {"cell": {"a": 8.958, "b": 6.248, "c": 7.71, "beta": 118.23}, "sites": [["K", "2a", 0, 0, 0], ["Cu", "4f", 0.25, 0.25, 0.5], ["H", "2c", 0, 0, 0.5], ["H", "4i", 0.202, 0, 0.7152], ["S", "4i", 0.4211, 0, 0.2115], ["O", "4i", 0.1531, 0, 0.5718], ["O", "4i", 0.3138, 0, 0.9993], ["O", "4i", 0.318, 0, 0.315], ["O", "8j", 0.031, 0.3041, 0.2699]], "relaxed_in": "r²SCAN", "starting_structure": "a calculated one from the Materials Cloud three-dimensional crystals database, as copied in the data set Massive Atomic Diversity"}, "values": {"band_gap_eV": 4.17, "gap_type": "indirect, but nearly direct", "valence_top_at": "zone-boundary point k = (0, 0, 0.5)", "conduction_bottom_at": "near k = (0.21, 0.58, −0.47)", "least_direct_gap_eV": 4.2, "least_direct_gap_at": "near k = (0.82, 0.21, 0)", "sizes_of_the_largest_moments_within_atomic_spheres_μB": {"Cu": 0.79}}, "ground_state": {"method": "r²SCAN", "program": "dft", "energy_above_hull_meV_per_atom": 0, "band_gap_eV": 1.51, "magnetic_order": "antiferromagnetic"}, "notes_on_the_results": {"notes": ["The remaining notes are on the crystal's structure and ground state.", "In rougher runs, whose k-points may differ, another magnetic order has nearly the lowest one's energy, and a gap in r²SCAN that is about 0.3 eV narrower."]}, "run_times": {"this_property": ["HSE06 single point with band energies (18 atoms, 45 k-points, bands at 9 k-points, spin-polarised): 38 s on 16 vCPUs (AMD EPYC)."]}}